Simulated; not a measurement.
{"formula": "TaAgAu4", "space_group": "P4/mmm", "property": "plasma frequency and Fermi velocity", "method": {"name": "r²SCAN", "program": "The DFT code and BoltzTraP2 26.3.1", "known_error": "In our tests on 28 metals, its plasma frequencies missed the measured ones by 13% in the median and were mostly too high, most of all in the magnets Fe and FeSn, at 1.7 and 2.6 times the measured."}, "notes": ["BoltzTraP2 interpolated the bands from 459 irreducible k-points. The sums over the Fermi surface are at 300 K, without spin–orbit coupling. The plasma frequency is Drude's, unscreened. All electrons are taken to have one mean free path λ, which isn't calculated. Correlations that make electrons heavier are left out."], "structure": {"cell": {"a": 2.928, "c": 12.198}, "sites": [["Ta", "1a", 0, 0, 0], ["Ag", "1d", 0.5, 0.5, 0.5], ["Au", "2g", 0, 0, 0.3338], ["Au", "2h", 0.5, 0.5, 0.1609]], "relaxed_in": "r²SCAN", "starting_structure": "a calculated one from the Alexandria database"}, "values": {"plasma_frequency_eV": 5.91, "rms_fermi_velocity_1e5_m_per_s": 7.31, "resistivity_times_mean_free_path_1e-16_ohm_m2": 11.2, "lowest_plasma_frequency_eV": 4.67, "highest_plasma_frequency_eV": 6.45, "resistivity_times_mean_free_path_along_best_axis_1e-16_ohm_m2": 9.33, "resistivity_times_mean_free_path_along_worst_axis_1e-16_ohm_m2": 18.3}, "ground_state": {"method": "r²SCAN", "program": "dft", "energy_above_hull_meV_per_atom": 14, "magnetic_order": "none"}, "notes_on_the_results": {"notes": ["The plasma frequency is 6.45 eV in the ab plane and 4.67 along c, with a root mean square of 5.91. On their own k-mesh, these sums have 0.44 states per eV and atom at the Fermi level.", "The resistivity times λ is 9.33 × 10⁻¹⁶ Ω m² in the ab plane and 18.3 along c, with a harmonic mean of 11.2."]}, "run_times": {"this_property": ["r²SCAN single point with band energies, 4 runs (6 atoms, 400 k-points): from 13 s (bands at 84 k-points) to 35 s (bands at 320 k-points) on 4 vCPUs (AMD EPYC), summing to 91 s.", "r²SCAN single point with band energies (6 atoms, 400 k-points, bands at 459 k-points): 11 s on 16 vCPUs (AMD EPYC).", "BoltzTraP2, band interpolation and Boltzmann transport, 3 runs (6 atoms, 7 bands): from 18 s (84 irreducible k-points) to 22 s (459 irreducible k-points) on 4 vCPUs (AMD EPYC), summing to 61 s.", "Together these used 13 vCPU-minutes."]}}